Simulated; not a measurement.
{"formula": "Cs2SnI6", "space_group": "Fm-3m", "property": "the optical frequencies, with the atoms that move in each", "method": {"name": "lattice dynamics at Γ, starting from the crystal as relaxed in vdW-DF-cx", "program": "VASP 6.6.1", "run_in": "vdW-DF-cx", "as_run": ["VASP calculated the vibrations at Γ from displacements in vdW-DF-cx, for the relaxed crystal."], "in_general": "The harmonic frequencies at the zone centre of the primitive cell are calculated in the ground state's own method and magnetic order, for a metal or an insulator. They leave out the longitudinal shift, anharmonicity and the rest of the zone, so they can't show that a crystal is stable. Against 15 or more crystals' measurements, r²SCAN's and HSE06's highest frequency was typically 2 or 3% off, more if soft. Our DFT code gives the force constants, or VASP the forces on displaced atoms, from which our own scripts take them. The scripts impose the crystal's symmetry and the acoustic sum rule, and find the modes."}, "notes": ["VASP calculated the vibrations at Γ from displacements in vdW-DF-cx, for the relaxed crystal."], "caution": "Some of these results are doubtful; see the notes after them.", "structure": {"cell": {"a": 11.556}, "sites": [["Cs", "8c", 0.25, 0.25, 0.25], ["Sn", "4a", 0, 0, 0], ["I", "24e", 0.2495, 0, 0]], "relaxed_in": "vdW-DF-cx", "starting_structure": "a measured one from the Crystallography Open Database"}, "values": {"lowest_optical_vibration_at_Γ_in_cm⁻¹": 11, "highest_vibration_at_Γ_without_the_longitudinal_shift_in_cm⁻¹": 157}, "notes_on_the_results": {"notes": ["Optical vibrations at Γ in cm⁻¹, each with the element that has the largest share of its kinetic energy: 11 (×3, 100% I), 37 (×3, 93% Cs), 43 (×3, 74% Cs), 49 (×3, 100% I), 71 (×3, 93% I), 77 (×3, 85% I), 91 (×2, 100% I), 120 (100% I), 157 (×3, 71% Sn).", "The lowest frequency is too near zero to tell whether the crystal would distort, since for such a vibration a real one under 20 cm⁻¹ can't be told from an imaginary one.", "Each element's frequency in cm⁻¹, if one of its atoms moved in every primitive cell, all in step, with the other atoms held, as a root mean square over sites and directions: Cs 40, Sn 135 and I 71. The root mean square of all the frequencies at Γ, with the three acoustic ones as zero, is 76 cm⁻¹."], "on_the_method": {"caveats": ["The lowest frequency is too near zero to tell whether the crystal would distort, since for such a vibration a real one under 20 cm⁻¹ can't be told from an imaginary one."]}}, "run_times": {"this_calculation": ["VASP, vdW-DF-cx forces in one displaced cell for Γ phonons, 5 runs (9 atoms, 6×6×6 k-mesh): 3.3 to 5.7 min each on 16 vCPUs, summing to 22 min."]}}